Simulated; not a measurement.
{"material": "amorphous Si₅₅Al₄₅ oxide", "nominal_atomic_percent": {"Al": 16.22, "O": 63.96, "Si": 19.82}, "how_its_cells_were_made": "The learned potential PET-MAD-S 1.6 cooled 6 melts of about 99 atoms (starting temperature 3900 to 4300 K) at 86 to 95 K/ps, with its pressure corrected to DFT's, to 45% of their starting temperature, and then to 300 K in a few ps. VASP, in r²SCAN+rVV10 without spin, then relaxed each glass's atoms and volume at 0 K. Springs kept the hot anions from pairing. So fast a quench leaves more disorder than a real glass has, and the composition may really crystallise or unmix.", "cells": 6, "density": {"method": "The volume that VASP's r²SCAN+rVV10 gave after the learned potential's quench.", "known_error": "It was 4% from the measured density (root mean square) in 45 oxide glasses and dense films.", "g_per_cm3": 2.57}, "thermal_conductivity": {"method": "Calculated by the harmonic theory of Allen and Feldman, in r²SCAN+rVV10 without spin, by our plane-wave PAW DFT code. That relaxed each cell's atoms again at its volume, to 0.003 eV/Å, and found its force constants by perturbation theory, at 500 eV and Γ. They were interpolated to 4×4×4 wavevectors, with the long-ranged forces of the Born charges. A mode's diffusivity sums its couplings to the others by the heat flux, and we gave that sum's delta function a Gaussian's standard deviation of 1.5 to 1.6 meV, which is four spacings of the lower half of the modes. The modes have Bose–Einstein statistics, and the structure is frozen at every temperature. Anharmonicity, the long free paths of sound waves, any electrons' heat and a film's interfaces are left out.", "known_error": "It usually reads low, and it failed its check on films. For about 55 bulk oxide glasses at room temperature, it gave a median 0.8 of the measured value, and 0.65 to 1.1 for eight in ten. About a quarter of those were measured as diffusivities, which we multiplied by our own heat capacities. For 19 oxide and nitride films the median was 0.8 too, but that range was 0.5 to 1.6, and it predicted the changes between one laboratory's films no better than assuming none. In–Zn and In–Ga–Zn oxides read 0.45 to 0.75, and no oxide of Hf or Zr could be checked. Other temperatures are nearly unchecked, and the cold values can be much lower still, as Si₃N₄'s was at 100 K.", "numerical_tests": "In tests on three to fourteen oxide cells each, other k-points, a higher cutoff or HSE06 moved the value at 300 K by under 2%. Twice the atoms moved Al₂O₃'s by 2%, and SiO₂'s by −1 ± 8%. VASP's force constants, with our own sum, agreed within 3% in two cells.", "cautions": ["Some of these results are doubtful; see the notes after them."], "at_300_k_w_per_m_k": 1.0, "its_standard_error_over_the_cells": 0.03, "by_cell_at_300_k_w_per_m_k": {"1": 1.12, "2": 0.933, "3": 0.957, "4": 0.975, "5": 1.02, "6": 1.02}, "thermal_diffusivity_at_300_k_mm2_per_s": 0.515, "by_temperature_w_per_m_k": {"100 K": 0.452, "150 K": 0.66, "200 K": 0.811, "250 K": 0.922, "300 K": 1.0, "400 K": 1.12, "500 K": 1.18, "600 K": 1.23}, "notes_on_the_results": {"cautions": ["In cell 6, some interpolated modes away from Γ are imaginary, and are left out."]}}, "minimum_thermal_conductivity": {"method": "Cahill and Pohl's formula, for comparison, with the speeds of sound from Voigt's averages of VASP's r²SCAN+rVV10 elastic constants. For those a learned potential proposed how the ions follow a strain.", "known_error": "For about 75 oxides and nitrides, the value at 300 K was a median 1.0 times the measured one, and 0.7 to 1.6 for eight in ten. Such cells' Young's moduli average about a fifth under the measured ones, so the speeds are probably a tenth low.", "longitudinal_and_transverse_speeds_km_per_s": [6.43, 3.68], "at_300_k_w_per_m_k": 1.2, "at_high_temperature_w_per_m_k": 1.4}, "thermodynamics": {"method": "Our harmonic sums over the same r²SCAN+rVV10 modes of our DFT code, at constant volume.", "known_error": "They weren't checked against measurements. They leave out anharmonicity, expansion, the glass transition and the configurational entropy.", "heat_capacity_j_per_g_k": {"100 K": 0.252, "150 K": 0.412, "200 K": 0.549, "250 K": 0.663, "300 K": 0.758, "400 K": 0.897, "500 K": 0.989, "600 K": 1.05}, "vibrational_entropy_at_300_k_j_per_k_and_mole_of_atoms": 13.8, "zero_point_energy_mev_per_atom": 98.9}, "vibrations": {"method": "Our sums over the same harmonic r²SCAN+rVV10 modes and Allen–Feldman diffusivities of our DFT code, with the cells pooled. A participation ratio is 1 where all atoms share a mode's energy equally.", "known_error": "They weren't checked against measurements. In four cells of various glasses, VASP's wavenumbers agreed within about 5 cm⁻¹ (root mean square). So small a cell describes the lowest band poorly, and overstates a localised mode's participation ratio.", "columns": ["per cent of the modes", "their mean diffusivity in mm²/s", "per cent of the conductivity at 300 K", "their mean participation ratio at Γ", "per cent of the infrared intensity at Γ, by the Born charges of every cell"], "by_wavenumber_per_cm": {"0 to 100": [4.5, 0.977, 13.7, 0.45, 0.2], "100 to 200": [11.6, 0.716, 25.2, 0.5, 1.0], "200 to 300": [13.2, 0.59, 21.8, 0.47, 2.5], "300 to 400": [13.6, 0.477, 16.4, 0.49, 6.3], "400 to 500": [11.3, 0.384, 9.5, 0.46, 9.3], "500 to 600": [7.9, 0.338, 4.9, 0.36, 7.1], "600 to 700": [7.4, 0.32, 3.6, 0.34, 8.3], "700 to 800": [7.9, 0.26, 2.5, 0.29, 9.4], "800 to 900": [5.5, 0.173, 0.9, 0.18, 11.3], "900 to 1000": [4.1, 0.1, 0.3, 0.1, 10.0], "1000 to 1100": [6.9, 0.176, 0.6, 0.16, 20.5], "1100 to 1200": [5.1, 0.284, 0.6, 0.15, 11.9], "1200 to 1300": [1.1, 0.19, 0.1, 0.06, 2.1]}}, "dielectric_response": {"method": "Perturbation theory in r²SCAN+rVV10 by our DFT code, on a shifted 2×2×2 mesh, with the ions' part from the harmonic modes at Γ. One soft mode can dominate that part in a cell, so these are medians over every cell.", "known_error": "These weren't themselves checked against measurements. In 356 oxide cells both constants were a median 2% above those of a method in VASP, whose static constant erred by about 25% against measured oxides. That one was 1.6 to 1.8 times too high for five of nine films with much La or Zr, and only 0.4 to 0.6 of the four highest measured constants, those of Nb₂O₅, SrTa₂O₆, LaLuO₃ and a bismuth borate.", "electronic_dielectric_constant": 2.4, "static_dielectric_constant": 5.44, "mean_born_charges_e": {"Al": 2.72, "O": -1.68, "Si": 3.19}}, "run_times": ["r²SCAN+rVV10 relaxation, perturbation theory with a field and Allen–Feldman sums in our DFT code, 6 runs (97 to 100 atoms): 242 to 413 s each on 16 vCPUs (AMD EPYC)."]}